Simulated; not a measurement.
{"formula": "Hf2IrCu", "space_group": "P2_1/m", "property": "optical response and colour of a metal", "method": {"name": "r²SCAN", "program": "dft", "known_error": "In our tests on 21 metals, its reflectance near 633 nm missed the measured one by 4 percentage points in the median, but by 19 to 28 in copper, TiN and AuAl₂, and in an earlier test by 38 in VN."}, "notes": ["The spectrum is that of independent particles, without local fields or spin–orbit coupling. The free electrons' damping isn't calculated, but taken as 0.1 eV. The transitions between bands are smeared by 0.1 eV, and their lifetimes, which would smooth peaks and dips, are left out.", "A reflectance is a flat surface's at normal incidence, and the colour is that of its mirror reflection in daylight. They and ε are means over polarisations. The film is free-standing and has that mean ε, and the sunlight is AM1.5G. The sphere is far smaller than the wavelength, and a value for a range is a mean over photon energy.", "r²SCAN puts the filled d bands of Cu too high, so any transitions from them begin too low, in a true metal by some tenths of an eV.", "The lowest plasmon is taken as the first energy at which ε₁ rises through zero with an ε₂ under 2, or under 5 if that zero is sharp. The strongest peak of energy loss can lie far higher. Over 8 eV ε₁ often grazes zero, so the plasmon can be many eV wide, and another zero could have counted. Its energy hasn't been tested against measurement."], "caution": "The crystal's structure or ground state is in some doubt; see the notes after the results.", "values": {"unscreened_plasma_energy_of_free_electrons_eV": 3.12, "least_unscreened_plasma_energy_over_polarisations_eV": 2.96, "polarisation_of_plasmon_and_onset": "none, as they are those of the mean ε", "lowest_plasmon_eV": 15.79, "interband_onset_eV": null, "reflectance_percent": {"450 nm": 47, "550 nm": 50, "633 nm": 53, "650 nm": 54}, "permittivity_at_633_nm": {"ε1": -0.34, "ε2": 19}, "interband_ε2": {"0.5 eV": 62, "0.75 eV": 60, "1 eV": 39, "1.25 eV": 32, "1.5 eV": 27, "2 eV": 18, "3 eV": 14, "5 eV": 11}, "plasmonic_quality_−ε1/ε2_at_633_nm": 0.02, "colour_CIELAB": {"L*": 76, "a*": 1, "b*": 4, "C*": 4}, "sunlight_absorbed_by_an_opaque_piece_percent": 43, "daylight_through_a_10_nm_film_percent": 26, "width_of_hyperbolic_range_eV": 0.0, "absorption_of_a_small_sphere_in_water_um2_per_um3": {"400 to 700 nm": 15, "700 to 1350 nm": 5.0}, "mean_interband_ε2_from_800_to_2500_nm": 43}, "structure": {"cell": {"a": 5.206, "b": 4.235, "c": 6.561, "beta": 104.66}, "sites": [["Hf", "2e", 0.212, 0.25, 0.4371], ["Hf", "2e", 0.2242, 0.25, 0.9452], ["Ir", "2e", 0.6766, 0.25, 0.7824], ["Cu", "2e", 0.6687, 0.25, 0.2932]], "relaxed_in": "r²SCAN", "starting_structure": "a guess, made by putting other elements into another crystal's structure, and relaxing or resizing it with learned potentials"}, "ground_state": {"method": "r²SCAN", "program": "dft", "energy_above_hull_meV_per_atom": 0, "magnetic_order": "none"}, "notes_on_the_results": {"notes": ["The free electrons' plasma energy is 3.12 eV (3.2 along c, 3.2 along b and 3.0 perpendicular to the bc plane). The mean ε₁ first rises through zero at 0.55 eV, but with an ε₂ of 64 that is too damped to count as a plasmon. The lowest zero that is sharp, or has little loss, is the plasmon at 15.79 eV.", "The mean ε₂ of the transitions between bands is already over 1 at 0.3 eV, the lowest energy that is looked at, so no onset is given. A clear window, in which it stays under 1 just above the plasmon, is looked for only where the plasmon lies under 5 eV.", "At 633 nm, by axis, ε is −2.1 + 20i at 27° from c, 0.12 + 15i at 12° from a and 0.96 + 20i along b. Depending on the polarisation, the reflectance runs from 48 to 56%, a contrast of 8 points.", "The absorption of a small sphere of it in water has no strong, clear peak between 0.5 and 5 eV, but rises to 43 μm² per μm³ by 5 eV. The sphere's plasmon needs ε₁ near −3.5 and a small ε₂.", "From 1.55 eV to 3.16 eV, ε₁ is negative for one polarisation and positive for another, and that is the widest of several such stretches. But to count as hyperbolic it has to be larger in size than ε₂ in both, and no such range is 0.05 eV wide. Within that stretch it comes nearest at 2.48 eV, where ε is −3.5 + 18i along c and 3.8 + 14i perpendicular to the bc plane.", "The remaining notes are on the crystal's structure and ground state.", "Learned potentials relaxed some other structures of this formula and put them higher, and DFT didn't calculate them, so one may still be lower."]}, "run_times": {"this_property": ["r²SCAN single point with independent-particle optics (8 atoms, 420 k-points, 210-point k-mesh for the optics, 162 bands, k·p interpolation between the k-points): 3.0 min on 4 vCPUs (AMD EPYC)."]}}